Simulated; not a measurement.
{"formula": "HfNbAu6", "space_group": "C2/m", "property": "Mössbauer parameters", "of": {"nucleus": "197Au"}, "method": {"name": "r²SCAN", "program": "dft", "known_error": "Those of linear gold(I) were 11 to 38% too small, and those of square-planar gold(III) up to 1.9 mm/s off, most of all where the measured one is near zero."}, "notes": ["Spin–orbit coupling is left out, which can move the gradients at and beside Hf and Au. In our tests it moved some heavy elements' by next to nothing, and Bi's in Bi₂Se₃ by over half.", "The line was fitted to shifts from −1.47 to +2.45 mm/s, so one outside that range may be further off."], "structure": {"cell": {"a": 8.666, "b": 4.351, "c": 8.671, "beta": 119.92}, "sites": [["Hf", "2a", 0, 0, 0], ["Nb", "2d", 0, 0.5, 0.5], ["Au", "4i", 0.1269, 0, 0.3771], ["Au", "4i", 0.2474, 0, 0.7488], ["Au", "4i", 0.3772, 0, 0.1271]], "relaxed_in": "r²SCAN", "starting_structure": "a calculated one from the Alexandria database"}, "values": {"sites": {"Au1": {"isomer_shift_mm_per_s": null, "quadrupole_splitting_mm_per_s": -0.48, "Vzz_1e21_V_per_m2": -4.35, "asymmetry": 0.47, "Vzz_axis": "at 55° to its shortest bond (to Au)"}, "Au2": {"isomer_shift_mm_per_s": null, "quadrupole_splitting_mm_per_s": 0.91, "Vzz_1e21_V_per_m2": 8.58, "asymmetry": 0.06, "Vzz_axis": "at 50° to its shortest bond (to Au)"}, "Au3": {"isomer_shift_mm_per_s": null, "quadrupole_splitting_mm_per_s": -0.51, "Vzz_1e21_V_per_m2": -4.75, "asymmetry": 0.25, "Vzz_axis": "at 36° to its shortest bond (to Nb)"}}}, "ground_state": {"method": "r²SCAN", "program": "dft", "energy_above_hull_meV_per_atom": 95, "magnetic_order": "none"}, "notes_on_the_results": {"notes": ["The parameters are for atoms at rest. Velocities are for the γ ray of 77.3 keV. The splitting has the sign of eQVzz, for the ground level's tabulated quadrupole moment Q of +547 mb (Stone, IAEA, INDC(NDS)-0833, 2021). A site's number counts its element's sites in the structure's order.", "At Au1 the isomer shift comes out as +3.31 mm/s.", "At Au2 the isomer shift comes out as +1.01 mm/s.", "At Au3 the isomer shift comes out as +3.66 mm/s.", "By Löwdin's projections in the DFT code, Au1's d orbitals hold 9.59 electrons, and dxy + dx²−y² − (dxz + dyz)/2 − dz² is +0.03, with z along the axis of Vzz; Au2's d orbitals hold 9.65 electrons, and dxy + dx²−y² − (dxz + dyz)/2 − dz² is −0.04, with z along the axis of Vzz; Au3's d orbitals hold 9.58 electrons, and dxy + dx²−y² − (dxz + dyz)/2 − dz² is +0.03, with z along the axis of Vzz. These counts move charge from anions to cations, so they compare only between sites with like neighbours, and to about 0.03 electron. A positive imbalance makes Vzz more positive, but uneven p orbitals, which aren't counted, often outweigh it.", "The isomer shift is against a source in Pt, from the density at the nucleus by a straight line that is fitted to the measured shifts of 12 sites. It misses those by nearly a fifth of their range, so the shift isn't given as a value."]}, "run_times": {"this_property": ["r²SCAN single point with electric field gradients (8 atoms, 3,200 k-points): 1.9 min on 16 vCPUs (Intel Xeon).", "r²SCAN single point with electric field gradients on a coarser k-mesh as a check (8 atoms, 1,536 k-points): 33 s on 16 vCPUs (Intel Xeon).", "r²SCAN single point (8 atoms, 720 k-points): 21 s on 16 vCPUs (Intel Xeon).", "Together these used 45 vCPU-minutes."]}}